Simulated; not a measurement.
{"formula": "Ba6PtAgAu", "space_group": "P-31c", "property": "relaxed structure and formation energy", "method": {"name": "r²SCAN", "program": "our DFT code", "known_error": "On alloys and other crystals with few anions or none in our tests, it missed measured formation enthalpies by 0.05 eV per atom and volumes by 1.5% on average. Its competing phases and elements may have used any of our builds. Put on one zero, their energies agreed within 0.13 meV per atom in nine of ten, but about one magnetic run in fifty ended in another state."}, "notes": ["A learned potential took the relaxation's first steps, and DFT finished it. No distortion of lower symmetry was looked for, except any that an order of spins or orbitals brings, so the crystal may be unstable against one.", "The values with spin–orbit coupling rest on a further run, with no atom moved. All the others leave it out. In our tests on six compounds, our DFT code and VASP differed by 0.01 eV per atom on average in the coupling's effect on the formation energy.", "The hull is built from a list of measured and predicted phases of these elements, in the same method. Most of those were relaxed by a learned potential and then loosely by DFT, which in a few left the potential's cell as it was.", "In our tests the cohesive energies of 22 transition metals missed by 0.4 eV per atom on average, and a compound carries its elements' errors in proportion.", "The states at the Fermi level are averaged over about 0.1 eV.", "The formation energy is relative to bcc Ba, fcc Pt, fcc Ag and fcc Au.", "Our list of phases has no other structure of this formula, so none was compared."], "values": {"formation_energy_eV_per_atom": -0.487, "energy_above_hull_meV_per_atom": 17, "cohesive_energy_eV_per_atom": 3.18, "band_gap_eV": 0.0, "states_at_fermi_level_per_eV_per_atom": 0.51, "unenhanced_sommerfeld_coefficient_mJ_per_K2_per_mol_of_atoms": 1.19, "density_g_per_cm3": 5.1, "volume_Å3_per_atom": 47.87, "magnetic_order": "none", "formation_energy_with_spin_orbit_eV_per_atom": -0.471, "band_gap_with_spin_orbit_eV": 0.0, "states_at_fermi_level_with_spin_orbit_per_eV_per_atom": 0.51, "dimensions_of_bonding": 3, "is_polar": false, "nearest_neighbours_Å": {"Ba–Pt": 3.15, "Ba–Au": 3.27, "Ba–Ag": 3.42}, "neighbours": {"Ba": "1 Pt at 3.15 Å, 1 Au at 3.27 Å and 1 Ag at 3.42 Å", "Pt": "6 Ba at 3.15 Å [octahedron]", "Ag": "6 Ba at 3.42 Å [octahedron]", "Au": "6 Ba at 3.27 Å [octahedron, angles 85 to 93°]"}, "lowest_mixture_of_other_formulas": [{"formula": "Ba3Pt", "space_group": "R-3", "share_of_atoms": 0.444, "formation_energy_eV_per_atom": -0.579, "structure_is_from": "our own calculations"}, {"formula": "Ba2Au", "space_group": "Fd-3m", "share_of_atoms": 0.333, "formation_energy_eV_per_atom": -0.562, "structure_is_from": "Alexandria"}, {"formula": "BaAg", "space_group": "Pnma", "share_of_atoms": 0.222, "formation_energy_eV_per_atom": -0.267, "structure_is_from": "the Materials Project"}], "energy_above_that_mixture_meV_per_atom": 17}, "structure": {"cell": {"a": 8.08, "c": 15.239}, "sites": [["Ba", "12i", 0.0125, 0.3489, 0.1318], ["Pt", "2c", "1/3", "2/3", 0.25], ["Ag", "2b", 0, 0, 0], ["Au", "2d", "2/3", "1/3", 0.25]], "relaxed_in": "r²SCAN", "before_relaxation": {"source": "a calculated one from the Alexandria database", "space_group": "P-31c", "cell": {"a": 8.143, "c": 15.231}, "sites": [["Ba", "12i", 0.0122, 0.3484, 0.1312], ["Pt", "2c", "1/3", "2/3", 0.25], ["Ag", "2b", 0, 0, 0], ["Au", "2d", "2/3", "1/3", 0.25]]}}, "notes_on_the_results": {"notes": ["No lower state came from starting with parallel spins."]}, "run_times": {"relaxation_and_ground_state": ["The learned potential PET-MAD, first guess at the structure, which DFT may not use (18 atoms): 12 s on 4 vCPUs (AMD EPYC).", "Our DFT code, r²SCAN single point, 2 runs (18 atoms): 14 s (48 k-points, light settings) and 37 s (12 k-points, spin-polarised) on 4 vCPUs (AMD EPYC).", "Our DFT code, r²SCAN single point, 2 runs (18 atoms, 48 k-points, spin-polarised, light settings): 14 to 19 s each on 16 vCPUs (AMD EPYC).", "Our DFT code, r²SCAN relaxation, 2 runs (18 atoms): 19 s (144 k-points, 2 steps) and 24 s (75 k-points, 4 steps) on 16 vCPUs (AMD EPYC).", "Our DFT code, r²SCAN single point with band energies (18 atoms, 75 k-points, bands at 51 k-points): 23 s on 16 vCPUs (AMD EPYC).", "Our DFT code, r²SCAN single point with density of states (18 atoms, 32 k-points, 256-point k-mesh for the density of states): 21 s on 16 vCPUs (AMD EPYC).", "Our DFT code, r²SCAN+SOC single point with density of states (18 atoms, 32 k-points, 256-point k-mesh for the density of states): 74 s on 16 vCPUs (AMD EPYC).", "Together these used 56 vCPU-minutes."]}}